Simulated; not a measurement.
{"formula": "Ca2PN3", "space_group": "Cmce", "property": "orbital make-up of the electronic states", "method": {"name": "r²SCAN, with Löwdin's projections of the states", "program": "our DFT code", "known_error": "In our tests on 61 crystals, our DFT code and VASP agreed within 0.05 eV on a centre and 1 point on a share nine times in ten, but another choice of orbitals often changes a share by 10 to 60% of itself, and typically moves a centre by 0.1 eV, or by 0.3 for an early metal's d and 0.7 for a metal's p."}, "notes": ["Our DFT code projects the states on free atoms' orbitals, made orthogonal by Löwdin's method, and our own script averages over energy, so counts and shares are approximate.", "A shell's centre is the mean energy of the middle 80% of its filled states, over all its element's atoms, and its marks are the means around their 10% and 90% points. Its count includes its share of the bonds, so a formally empty shell has one too.", "What a shell has below the lowest energy that is counted, as in the 2s bands of N, O and F, is left out, so its count can be short.", "Energies are from the valence-band top, and states are counted down to −12 eV. A shell may have gaps between its marks, so its centre is a mean and needn't be a level. Weight in a distant band can pull a mark far out, and the centre too.", "The shares of the highest filled and the lowest empty state are means over any states that are degenerate with them. Those within 0.3 eV can differ, since a flatter band nearby can outweigh that state.", "The rest of the states lies in shells that aren't named, such as most elements' outer s, or in no orbital, as between the atoms. Most metals' empty p shells aren't projected on, so their neighbours' counts and shares take in part of that weight.", "The empty d shell of Ca is projected on for the shares, and not for the counts.", "The d shell of Ca is wide enough to take in part of the neighbours' states, so its weight in the filled states can be too high.", "The remaining notes are on the crystal's structure and ground state.", "The gap in r²SCAN is typically 20 to 30% too narrow, by our tests."], "values": {"filled_shells": {"P 3p": {"electrons_per_atom": 1.3, "centre_eV": -6.04, "lower_mark_eV": -9.7, "upper_mark_eV": -2.9}, "N 2p": {"electrons_per_atom": 4.6, "centre_eV": -2.64, "lower_mark_eV": -6.4, "upper_mark_eV": -0.8}}, "shares_within_0.3_eV_of_the_valence_band_top_percent": {"N 2p": 91, "Ca 3d": 6, "the rest": 2}, "shares_within_0.3_eV_of_the_conduction_band_bottom_percent": {"Ca 3d": 81, "N 2p": 5, "P 3p": 5, "the rest": 9}, "shares_of_the_highest_filled_state_percent": {"N 2p": 93, "Ca 3d": 5, "P 3p": 1, "the rest": 1}, "shares_of_the_lowest_empty_state_percent": {"Ca 3d": 73, "P 3p": 9, "N 2p": 4, "the rest": 15}}, "structure": {"cell": {"a": 5.188, "b": 10.301, "c": 11.25}, "sites": [["Ca", "8f", 0, 0.0524, 0.1424], ["Ca", "8f", 0, 0.1377, 0.5741], ["P", "8f", 0, 0.2445, 0.3349], ["N", "8e", 0.25, 0.2887, 0.25], ["N", "8f", 0, 0.0888, 0.3597], ["N", "8f", 0, 0.1603, 0.9496]], "relaxed_in": "r²SCAN", "starting_structure": "a calculated one from the Materials Project"}, "ground_state": {"method": "r²SCAN", "program": "our DFT code", "energy_above_hull_meV_per_atom": 0, "magnetic_order": "none"}, "run_times": {"this_property": ["Our DFT code, r²SCAN single point with density of states, 2 runs (24 atoms, 108 k-points, 720-point k-mesh for the density of states): 18 to 20 s each on 16 vCPUs (AMD EPYC).", "Of these, the runs added for the analysis of the shells used 4.8 vCPU-minutes.", "Of these, the runs added for the analysis of the band edges used 5.3 vCPU-minutes."]}}